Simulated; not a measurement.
{"film": "amorphous SnO₂", "guest": "Cd", "method": "Plane-wave PAW DFT in our DFT code, at Γ, in fixed periodic cells with one added atom of the guest. Many starts were proposed by a learned potential, and r²SCAN found every structure here, with a cutoff of 330 eV, coarse grids and a held total spin. Energies are single points at those structures, with a free spin and the program's search for lower electronic states, in r²SCAN, r²SCAN+rVV10 and PBEsol at 570 eV, and in HSE06 and DD-PBE0 at 510 eV. (The cutoffs are smooth, and the program's warnings quote their upper ends, 10% higher.) Another method may prefer another site, spin or path than r²SCAN's. DD-PBE0 is PBE0 with 1/ε∞ of exact exchange, here 0.23. A full shell with a wide gap was tested for a magnetic state only in r²SCAN. There is no spin–orbit coupling, and no thermal or zero-point term. A cell's highest filled and lowest empty Kohn–Sham levels are given where they lie at the guest, shifted for its images, which can put them outside the gap.", "cells": "The film is modelled by 6 periodic cells, with no surface, which were chosen from 8 for a low energy and a wide gap. First the learned potential PET-MAD-S 1.6 quenched them from the melt at a median rate of about 60 K/ps, with springs to keep hot anions from pairing. r²SCAN, in an earlier build of our DFT code, then aged each by keeping whichever of over 100 local disturbances lowered it, and r²SCAN+rVV10 relaxed it to zero stress. This record uses 2 of them.", "check_against_measurements": "We found no measured energy of solution or charge level to check these against. Ten ions' bonds in silica, two silicate glasses and As₂Se₃ were a mean of 3.7% from those in X-ray absorption, and mostly too long, which missed our mark of 3%. The measured ions have compensating charges nearby, which these lack, and six are in a glass of another composition.", "known_errors": "Cells scatter by a median 0.14 eV, and in 10 trials another seed's first search moved the stablest energy by a mean of 0.15 eV (each about 6% of a typical one), and at worst by 0.65 eV. In cells four times as large, 9 energies at charge +1 moved by a mean of 0.02 eV (about 1%), 16 at +2 by 0.10 eV (2%), and 10 at higher charges by 0.25 eV (5%), and at worst by 0.53 eV. About a tenth of charged sites have a potential that is centred away from the guest, and can be further off. VASP's r²SCAN, at the same structures, differed from 21 energies of solution by a mean of 0.04 eV (1.5%). A search twice as hard found a site over 0.1 eV lower for 16 of 81 charges, and ended that much higher for 3. Real films have rarer and deeper sites, and other defects, than a few small cells do, and their density may differ.", "film_alone": {"atoms_in_a_cell": {"O": 70, "Sn": 35}, "density_g_per_cm3": 6.86, "r²SCAN_permittivity_at_Γ_as_a_median_of_three_cells": {"static": 14.66, "optical": 4.26}, "gap_at_Γ_eV": {"r²SCAN": 1.22, "r²SCAN+rVV10": 1.19, "PBEsol": 0.62, "HSE06": 2.26, "DD-PBE0": 2.8}}, "definitions": "An energy of solution is that of moving one atom from its own crystal (hcp Cd, relaxed in each semilocal method on a dense mesh), or from the vacuum, to the lowest site found in a cell. Any electrons go to or from the middle of that method's gap. A real contact sets another Fermi level, and each eV higher adds the charge × 1 eV, so a negative energy needn't mean that the metal dissolves. A charge is the whole cell's, and needn't be the guest's oxidation state. Its images are corrected by Kumagai and Oba's scheme. Charges from 0 to +2 were tried. A learned potential relaxed over 100 starts in a cell, in its voids and its bonds, and at each charge r²SCAN relaxed the lowest few and some others. In cell 1 r²SCAN also started from low sites found there for Ag, Cu and Sr. In cell 2 r²SCAN also started from low sites found there for Ni, Cu and Sr. The guest replaces no atom, so a slow reaction with the film could end lower. A charge has values only if r²SCAN leaves no loose electron, hole or spin in the film in at least half of the cells, though the film's own bonds may take up or give a pair of electrons. A level under 0 or over the gap lies in a band. Two of the film's atoms count as bonded up to 0.33 Å over their covalent radii's sum, unless both are Si, Ge, B or P and they share two or more N, O or C neighbours. A bond is listed as broken or made only if their distance also changes by over 0.5 Å, and a metal's contacts with metals, Si or Ge aren't listed.", "stablest_charge_at_mid-gap": {"r²SCAN": "+2", "r²SCAN+rVV10": "+2", "PBEsol": "+2", "HSE06": "+2", "DD-PBE0": "+2"}, "its_mean_energy_of_solution_eV": {"from_its_crystal": {"r²SCAN": -3.63, "r²SCAN+rVV10": -3.85, "PBEsol": -3.44}, "from_the_free_atom": {"r²SCAN": -4.7, "r²SCAN+rVV10": -5.18, "PBEsol": -4.64, "HSE06": -5.02, "DD-PBE0": -4.99}}, "methods_agree_on": {"the_sign_from_its_crystal": true, "the_sign_from_the_free_atom": true}, "by_charge": {"+2": {"mean_from_its_crystal_eV": {"r²SCAN": -3.63, "r²SCAN+rVV10": -3.85, "PBEsol": -3.44}, "mean_from_the_free_atom_eV": {"r²SCAN": -4.7, "r²SCAN+rVV10": -5.18, "PBEsol": -4.64, "HSE06": -5.02, "DD-PBE0": -4.99}, "r²SCAN_lowest_sites": {"cell 1": {"from_its_crystal_eV": -2.93, "charge_correction_in_that_eV": 0.39, "film's_bonds_changed": {"broken": {"Sn–O": 3}, "made": {"Sn–O": 4}}, "neighbours_Å": "O 2.12, O 2.18, O 2.29, O 2.34, O 2.44, O 2.66", "guest's_Bader_charge_e": 1.35, "cell's_moment_μB": 0, "atoms_within_3.6_Å_of_the_guest_xyz": "O 0.45 1.67 -1.22; O -0.70 -1.93 -0.73; O -1.80 1.19 0.75; O 0.62 1.04 2.00; O 1.83 -1.21 1.07; O -0.39 -1.71 2.00; Sn 0.47 -3.05 0.54; O -1.39 -0.12 -2.92; Sn 1.22 -0.86 3.00; Sn -0.77 1.85 -2.76; Sn -1.22 1.30 2.92; Sn 3.22 -1.17 -0.38; O 1.87 -2.84 -0.91; O 2.57 -0.80 -2.30"}, "cell 2": {"from_its_crystal_eV": -4.33, "charge_correction_in_that_eV": 0.25, "film's_bonds_changed": {"broken": {"Sn–O": 25}, "made": {"Sn–O": 26}}, "neighbours_Å": "O 2.10, O 2.14, O 2.17, O 2.32", "guest's_Bader_charge_e": 1.37, "cell's_moment_μB": 0, "atoms_within_3.6_Å_of_the_guest_xyz": "O -0.02 2.06 0.43; O 1.64 -1.16 0.74; O -1.54 -1.03 1.14; O 0.05 0.39 -2.28; O 2.51 0.52 -1.09; O -0.69 -2.26 -2.29; O 1.93 -2.22 -1.75; O -2.27 2.38 -0.98; O -0.59 -3.46 0.16; Sn 1.78 1.56 -2.63; Sn 3.28 -1.30 -0.49; Sn -2.53 -2.50 0.22; Sn 0.78 -1.26 -3.26; Sn 1.80 -1.66 2.62"}}}}, "charges_with_no_value": {"0": "In r²SCAN an electron lies in the film, away from the guest, in most or all of the cells.", "+1": "In r²SCAN an electron lies in the film, away from the guest, in most or all of the cells."}, "run_times": ["the guest's starting places, by geometry alone, 2 runs: 7 s each on 4 vCPUs (AMD EPYC 9755).", "relaxations with a learned potential, and not DFT, 12 runs (106 atoms): 3 to 11 s each on one shared H100.", "relaxations at each charge, in r²SCAN at the searches' cutoff, in our DFT code, 2 runs (106 atoms): 32 to 40 s each on one H100.", "relaxations at each charge, in r²SCAN at the searches' cutoff, in our DFT code, 3 runs (106 atoms): 2 to 268 s each on 4 vCPUs (AMD EPYC 9755).", "relaxations of the film with the guest taken out, in r²SCAN at the searches' cutoff, in our DFT code, 4 runs (105 atoms): 91 to 139 s each on 4 vCPUs (AMD EPYC 9755).", "single points in r²SCAN, with the search for lower states, in our DFT code, 3 runs (105 atoms): 44 to 58 s each on 8 vCPUs (AMD EPYC 9755).", "single points in r²SCAN, then r²SCAN+rVV10, then PBEsol, with the search for lower states, in our DFT code, 4 runs (105 to 106 atoms): 126 to 179 s each on 8 vCPUs (AMD EPYC, AMD EPYC 9755).", "single points in HSE06, then DD-PBE0, with the search for lower states, in our DFT code, 2 runs (105 atoms): 25 to 34 s each on one H200.", "single points in HSE06, then DD-PBE0, with the search for lower states, in our DFT code, 2 runs (106 atoms): 27 to 40 s each on one H100.", "the free atom in r²SCAN, in our DFT code (1 atoms): 21 s on 8 vCPUs (AMD EPYC).", "the free atom in r²SCAN+rVV10, in our DFT code (1 atoms): 33 s on 8 vCPUs (AMD EPYC).", "the free atom in PBEsol, in our DFT code (1 atoms): 8 s on 8 vCPUs (AMD EPYC).", "the free atom in HSE06, in our DFT code (1 atoms): 29 s on 8 vCPUs (AMD EPYC).", "the free atom in DD-PBE0, in our DFT code (1 atoms): 43 s on 8 vCPUs (AMD EPYC 9755).", "the guest's own crystal, relaxed in r²SCAN, in our DFT code (2 atoms): 21 s on 8 vCPUs (AMD EPYC).", "the guest's own crystal, relaxed in r²SCAN+rVV10, in our DFT code (2 atoms): 26 s on 8 vCPUs (AMD EPYC).", "the guest's own crystal, relaxed in PBEsol, in our DFT code (2 atoms): 16 s on 8 vCPUs (AMD EPYC)."]}